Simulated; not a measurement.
{"formula": "AgAlSbS4", "space_group": "Imma", "property": "orbital make-up of the electronic states", "method": {"name": "r²SCAN, with Löwdin's projections of the states", "program": "our DFT code", "known_error": "In our tests on 61 crystals, our DFT code and VASP agreed within 0.05 eV on a centre and 1 point on a share nine times in ten, but another choice of orbitals often changes a share by 10 to 60% of itself, and typically moves a centre by 0.1 eV, or by 0.3 for an early metal's d and 0.7 for a metal's p."}, "notes": ["Our DFT code projects the states on free atoms' orbitals, made orthogonal by Löwdin's method, and our own script averages over energy, so counts and shares are approximate.", "A shell's centre is the mean energy of the middle 80% of its filled states, over all its element's atoms, and its marks are the means around their 10% and 90% points. Its count includes its share of the bonds, so a formally empty shell has one too.", "Energies are from the Fermi level, and states are counted down to −12 eV, or −17 for Al 3p, Sb 5s, Sb 5p and S 3p. A shell may have gaps between its marks, so its centre is a mean and needn't be a level. Weight in a distant band can pull a mark far out, and the centre too.", "Densities of states are of both spins, and are converged to about 5%, except beside narrow peaks and in dips. Those at the Fermi level are averaged over about 0.1 eV, so beside a steep edge they take in its tail.", "The rest of the states lies in shells that aren't named, such as most elements' outer s, or in no orbital, as between the atoms. Most metals' empty p shells aren't projected on, so their neighbours' counts and shares take in part of that weight.", "These states are calculated without spin–orbit coupling, which would split Sb 5p."], "structure": {"cell": {"a": 7.294, "b": 7.637, "c": 10.599}, "sites": [["Ag", "4e", 0, 0.25, 0.647], ["Al", "4c", 0.25, 0.25, 0.25], ["Sb", "4a", 0, 0, 0], ["S", "8h", 0, 0.0366, 0.2467], ["S", "8i", 0.2498, 0.25, 0.4795]], "relaxed_in": "r²SCAN", "starting_structure": "a calculated one from the Alexandria database"}, "values": {"filled_shells": {"Ag 4d": {"electrons_per_atom": 9.8, "centre_eV": -3.61, "lower_mark_eV": -5.0, "upper_mark_eV": -1.7}, "Al 3p": {"electrons_per_atom": 1.7, "centre_eV": null, "lower_mark_eV": null, "upper_mark_eV": -2.7}, "Sb 5s": {"electrons_per_atom": 1.7, "centre_eV": -9.11, "lower_mark_eV": -14.6, "upper_mark_eV": -1.2}, "Sb 5p": {"electrons_per_atom": 2.3, "centre_eV": null, "lower_mark_eV": null, "upper_mark_eV": -2.9}, "S 3p": {"electrons_per_atom": 4.7, "centre_eV": -3.5, "lower_mark_eV": -6.3, "upper_mark_eV": -1.2}}, "states_at_the_fermi_level_per_eV_per_atom": 0.31, "mean_states_per_eV_per_atom_in_ranges_from_the_fermi_level": {"−1.5 to 0 eV": 0.43, "−0.3 to 0 eV": 0.28, "0 to 0.3 eV": 0.31, "0 to 1.5 eV": 0.095}, "shares_at_the_fermi_level_percent": {"S 3p": 68, "Sb 5s": 22, "Ag 4d": 4, "Sb 5p": 1, "the rest": 4}, "states_at_the_fermi_level_per_eV_per_atom_of_its_element": {"Ag 4d": 0.077, "Al 3p": 0.006, "Sb 5s": 0.48, "Sb 5p": 0.032, "S 3p": 0.37}}, "ground_state": {"method": "r²SCAN", "program": "our DFT code", "energy_above_hull_meV_per_atom": 68, "magnetic_order": "none"}, "notes_on_the_results": {"notes": ["Part of Al 3p lies far down, among the s bands, which pull its lower mark down to −14.2 eV, and can pull its centre too, which comes out at −7.92 eV, so neither is given as a value.", "Part of Sb 5p lies far down, among the s bands, which pull its lower mark down to −13.6 eV, and can pull its centre too, which comes out at −5.80 eV, so neither is given as a value.", "Within 1.5 eV of the Fermi level the density of states, per eV and atom and averaged over about 0.1 eV, is highest (0.88) at −1.15 eV. It stays above half of that from −1.63 to −0.93 eV, which reaches beyond those 1.5 eV. Unaveraged, it is under 0.002, as in a gap or a very light band, from about +0.58 to +1.68 eV."]}, "run_times": {"this_property": ["Our DFT code, r²SCAN single point with density of states (14 atoms, 7×7×7 k-mesh, 13×13×13 k-mesh for the density of states): 48 s on 16 vCPUs (AMD EPYC)."]}}